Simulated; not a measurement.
{"subject": "Segregation of N to the coincidence interface of Mo(110) with N-terminated WC-type TaN(0001)", "series": ["Guests at the coincidence interface of Mo(110) with N-terminated WC-type TaN(0001), in which the guest changes", "N at the interfaces of Mo (bcc), in which the other material or the faces that meet changes"], "method": "Plane-wave PAW r²SCAN, at a cutoff of 510 eV, with no spin–orbit coupling, zero-point energy or entropy. The periodic cell has 187 sites and one guest for every 1.05 nm² of the interface, 7.7 Å from its images. Its size is fixed, and its second interface, whose atoms are held, is 12.6 Å away across the Mo. The learned potential PET-MAD proposed forms at the interface from 106 starts. r²SCAN relaxed 7 of those forms, mostly the likeliest to be lowest. The perfect crystal, in a cell of 128 sites, was searched likewise. The starts had the guest both on sites and in holes, and an atom that it replaces goes to the perfect crystal. A guest beside a vacancy wasn't tried, and a large one may lie lower there. Nor was it tried on the sites of the TaN or inside that, where it may lie lower. Relaxations ran to 0.015 eV/Å, looser than the program's default, on 3 k-points with a Gaussian smearing of 0.25 eV. Each energy is a single point on 24 k-points, at a smearing of 0.15 eV, with a search for lower electronic states, extrapolated to no smearing. In those the program solves a few k-points and interpolates to the rest, which isn't its default, and the search's trials take a coarser mesh. The other cells' meshes are about as dense. The other methods are such single points on r²SCAN's lowest structures, scaled to their own volume of Mo: PBEsol (480 eV, lengths × 0.9932) and RPBE (480 eV, lengths × 1.008). Neighbours are an element's atoms up to 1.25 times as far as its nearest. A segregation energy is a form's energy less that of the guest's lowest form in the perfect crystal, so a negative one means that the interface binds it. Whether the guest would dissolve or precipitate isn't tested.", "known_errors": "In our tests on 6 cases at interfaces, twice the area moved the lowest segregation energy by 0.04 eV on average (8% of the mean size, and at most 0.11 eV), and the change in the work of separation by 0.07 eV on average (8% of the mean size, and at most 0.18 eV). Harder searches on other potentials found a form over 0.05 eV lower, in the bulk or at the interface, in none of 20 random cases, and on the faces in 4 of 20. None of those tests had a compound wire or SiO2. ", "lab_check": "Too few measurements could be compared to pass or fail our segregation energies at interfaces. Against the only one, a loosely measured enthalpy at Al's interface with Al₂O₃, r²SCAN bound the guest too weakly, by 57% of the measured size.", "clean_interface": {"method": "r²SCAN", "surface_cells_of_wire_and_partner": [15, 14], "angle_between_their_shortest_lattice_vectors_deg": 0.4, "wire_strain_percent": 0, "partner_principal_strains_percent": [1.4, -0.7], "wire_thickness_A": 12.6, "partner_thickness_A": 10.1, "wire_atoms_in_a_full_layer": 15, "wire_atoms_added_at_the_interface": -1, "wires_outer_layers": [{"atoms": 14, "spacing_from_the_partners_first_layer_A": 1.42}], "pairs_across_the_interface": {"Mo-N": {"shortest_A": 2.14, "within_2.7_A": {"pairs_per_nm2": 39.9, "mean_A": 2.22}}, "Mo-Ta": {"shortest_A": 2.81, "within_3.89_A": {"pairs_per_nm2": 13.3, "mean_A": 2.83}}}, "work_of_separation_J_m2": 5.68, "parted_face": "The faces keep the interface's own arrangement or number of atoms, so they aren't both perfect.", "work_of_adhesion_against_a_perfect_face_J_m2": 5.22, "work_of_parting_one_layer_within_the_wire_J_m2": 5.94, "found_by": "learned potentials' searches over translations and the number of the wire's atoms, with the lowest forms relaxed in r²SCAN. The orientation and termination were chosen, and the interface was kept sharp."}, "in_the_perfect_crystal": [{"form": "interstitial", "r²SCAN": {"nearest_site_of_the_clean_cell_A": 1.58, "guest_to_neighbours_A": {"Mo": [1.93, 1.93, 2.19, 2.19, 2.19, 2.19]}, "guest_Voronoi_volume_A3": 9.2, "largest_move_of_the_host_A": 0.35, "guest_Bader_charge_e": -1.54}}, {"form": "in place of Mo", "r²SCAN": {"site_without_the_guest": {"neighbours": "14 Mo at a mean 2.91 Å", "Voronoi_volume_A3": 15.6}, "guest_off_that_site_A": 1.37, "guest_to_neighbours_A": {"Mo": [2.03, 2.12, 2.12, 2.12, 2.12]}, "guest_Voronoi_volume_A3": 12.8, "largest_move_of_the_host_A": 0.25, "guest_Bader_charge_e": -1.41, "above_the_lowest_eV": 1.05}}], "at_the_interface": [{"form": "interstitial, 1.7 Å from the plane", "such_places_per_nm2": 0.95, "r²SCAN": {"nearest_site_of_the_clean_cell_A": 1.86, "guest_to_neighbours_A": {"Mo": [2.06, 2.06, 2.07, 2.1, 2.15, 2.17]}, "guest_Voronoi_volume_A3": 9.4, "largest_move_of_the_host_A": 0.24, "guest_Bader_charge_e": -1.54, "segregation_energy_eV": -2.15}}, {"form": "interstitial, 1.7 Å from the plane", "such_places_per_nm2": 0.95, "r²SCAN": {"nearest_site_of_the_clean_cell_A": 1.91, "guest_to_neighbours_A": {"Mo": [2.06, 2.08, 2.08, 2.08, 2.14, 2.19]}, "guest_Voronoi_volume_A3": 9.4, "largest_move_of_the_host_A": 0.2, "guest_Bader_charge_e": -1.54, "segregation_energy_eV": -2.15}}, {"form": "interstitial, 1.7 Å from the plane", "such_places_per_nm2": 0.95, "r²SCAN": {"nearest_site_of_the_clean_cell_A": 1.79, "guest_to_neighbours_A": {"Mo": [2.05, 2.05, 2.09, 2.12, 2.16, 2.16]}, "guest_Voronoi_volume_A3": 9.3, "largest_move_of_the_host_A": 0.29, "guest_Bader_charge_e": -1.54, "segregation_energy_eV": -2.07}}, {"form": "interstitial, 1.7 Å from the plane", "such_places_per_nm2": 0.95, "r²SCAN": {"nearest_site_of_the_clean_cell_A": 1.84, "guest_to_neighbours_A": {"Mo": [2.05, 2.06, 2.1, 2.1, 2.13, 2.23]}, "guest_Voronoi_volume_A3": 9.5, "largest_move_of_the_host_A": 0.27, "guest_Bader_charge_e": -1.53, "segregation_energy_eV": -2.04}}, {"form": "interstitial, 1.7 Å from the plane", "such_places_per_nm2": 0.95, "r²SCAN": {"nearest_site_of_the_clean_cell_A": 1.77, "guest_to_neighbours_A": {"Mo": [2.03, 2.04, 2.1, 2.12, 2.14, 2.3]}, "guest_Voronoi_volume_A3": 9.6, "largest_move_of_the_host_A": 0.33, "guest_Bader_charge_e": -1.52, "segregation_energy_eV": -1.84}}, {"form": "interstitial, 1.8 Å from the plane", "such_places_per_nm2": 0.95, "r²SCAN": {"nearest_site_of_the_clean_cell_A": 1.8, "guest_to_neighbours_A": {"Mo": [1.97, 2.02, 2.03, 2.08, 2.08], "N": [2.56]}, "guest_Voronoi_volume_A3": 9.4, "largest_move_of_the_host_A": 0.22, "guest_Bader_charge_e": -1.48, "segregation_energy_eV": -1.57}}], "lowest_form": {"segregation_energy_eV": {"r²SCAN": -2.15, "PBEsol": -2.02, "RPBE": -1.91}, "agreement": "The methods agree on the sign. In r²SCAN, PBEsol and RPBE the interface binds the guest. They span 0.24 eV, or 11% of the largest."}, "cohesion": {"method": "The cell is parted between its two materials by 13 Å of vacuum, with a dipole correction, and relaxed. The change in the work of separation is the guest's energy on the faces less that in its lowest form at the interface (Rice and Wang's measure), so a positive one strengthens it and a negative one embrittles it. This is ideal brittle parting, with no plasticity, and it matters only as far as the guest gathers there. r²SCAN relaxed 14 of the potential's forms on the faces. The two materials stay joined at the cell's second interface.", "lab_check": "This sort missed its lab check, of the sign of a guest's effect on adhesion. With the guest in the lowest form that counted on either face, r²SCAN (in some cases r²SCAN+rVV10) had the right sign in 12 of 13 cases where it lowers a measured adhesion, and in 6 of 11 where it raises one (3 of 11 before we found values on oxides' faces unsound, and stopped counting them). With the guest kept on the wire's face those were 9 of 13 and 9 of 11. Most of the measurements are loose, and a bare face can be far more reactive than a real one.", "doubts": ["Some of these results are doubtful; see the notes after them."], "with_the_guest_on_the_face_of_the_wire": {"form": "added, 1.1 Å beyond the outermost plane of the face of Mo", "r²SCAN": {"guest_to_neighbours_A": {"Mo": [1.95, 2.0, 2.0]}, "largest_move_of_the_host_A": 0.18, "guest_Bader_charge_e": -1.3, "change_in_work_function_eV": 0.1, "segregation_energy_eV": -2.63}, "change_in_work_of_separation_eV_per_guest": {"r²SCAN": -0.48, "PBEsol": -0.45, "RPBE": -0.68}, "at_this_coverage": {"r²SCAN": {"J_m2": -0.07, "percent_of_the_clean_work": -1.3}}, "agreement": "The methods agree on the sign. In r²SCAN, PBEsol and RPBE it lowers the work of separation of the interface. They span 0.23 eV, or 34% of the largest."}, "with_the_guest_on_the_face_of_the_other_material": {"form": "added, 2.0 Å beyond the outermost plane of the face of TaN", "r²SCAN": {"guest_to_neighbours_A": {"N": [1.1]}, "largest_move_of_the_host_A": 1.17, "guest_Bader_charge_e": 0.15, "change_in_work_function_eV": -0.32, "segregation_energy_eV": 0.37}, "change_in_work_of_separation_eV_per_guest": {"r²SCAN": 2.52, "PBEsol": 2.63, "RPBE": 1.91}, "at_this_coverage": {"r²SCAN": {"J_m2": 0.38, "percent_of_the_clean_work": 6.8}}, "agreement": "The methods agree on the sign. In r²SCAN, PBEsol and RPBE it raises the work of this parting, which isn't the easiest. They span 0.72 eV, or 27% of the largest."}, "notes_on_the_results": {"doubts": ["Relaxed again without the guest, the host of the form on the Mo ends in another form, 1.39 eV below the clean parted cell in r²SCAN. The guest's energies there count from that host. If it takes that form only once the guest has gone, they're too high by as much.", "So its faces are metastable, and the value of a guest that disturbs them is unsure by up to about 1.5 eV."]}}, "structure": {"about": "The lowest form at the interface, relaxed in r²SCAN, in Å, from the guest outwards. The interface is normal to z.", "cell": [[0.0, 7.718, 0.0], [-13.643, 0.0, 0.0], [0.611, 1.803, 22.695]], "atoms": "N 0.00 0.00 0.00; Mo -1.21 1.00 -1.33; Mo 1.35 -1.21 0.98; Mo 0.22 1.83 0.95; Mo -0.21 -1.67 -1.26; Mo -1.83 -0.60 0.96; Mo 1.61 0.78 -1.24; N 1.52 0.51 2.41; N -1.43 1.07 2.41; N -0.45 -1.71 2.43; Mo 2.59 -1.76 -1.29; Mo 3.20 1.06 0.99; Mo -0.75 -3.29 1.00; Mo -2.93 -1.58 -1.28; Mo 0.73 -0.35 -3.52; Mo -2.72 2.17 0.97; Mo 0.72 3.44 -1.31; Mo -2.02 -0.32 -3.52; Ta 0.20 1.58 3.80; N 0.53 3.30 2.43; Ta 1.18 -1.17 3.81; Mo -0.18 2.23 -3.51; N 2.50 -2.28 2.44; Mo -3.84 1.04 -1.26; Ta -1.74 -0.62 3.81; Mo -2.00 3.54 -1.27; N -3.35 -1.20 2.40; Mo 2.20 3.83 1.00; Mo 4.37 0.95 -1.36; Mo 4.22 -1.79 0.98; Mo -1.10 -2.91 -3.52; Mo -4.64 -0.20 0.96; Mo -3.67 -2.87 0.98; Mo 1.64 -2.91 -3.52; Mo 2.54 2.23 -3.54; Mo 3.44 -0.32 -3.57; N 3.44 2.67 2.41; N 4.42 -0.12 2.38; Ta 3.13 1.00 3.81; Mo 3.45 3.44 -1.31; N -2.38 3.79 2.40; Mo -2.95 2.28 -3.53; Ta -2.71 2.12 3.81; Ta -0.77 -3.37 3.83; N -4.32 1.53 2.40; N 1.50 0.46 5.26; N -1.42 1.02 5.27; N -0.45 -1.73 5.27; Mo 5.31 -1.55 -1.39; Ta 2.15 3.78 3.82; Ta 4.11 -1.77 3.80; Mo -1.08 0.95 -5.72; Mo -4.76 -0.28 -3.52; Mo -3.85 -2.86 -3.51; Mo -0.16 -1.62 -5.72; Mo -5.64 -1.48 -1.27; Ta -4.66 -0.12 3.80; Ta -3.69 -2.86 3.81; Mo 1.65 0.98 -5.76; Mo 5.15 3.07 0.98; Mo -4.72 3.64 -1.26; Mo 6.09 0.25 0.97; N 0.52 3.22 5.27; Mo -5.60 2.50 0.95; N 2.48 -2.30 5.25; Mo 4.36 -2.89 -3.59; N -3.36 -1.20 5.26; Mo 2.55 -1.57 -5.78; N 5.42 -2.93 2.36; Mo -2.93 -1.62 -5.71; N -6.26 -0.73 2.37; N -5.28 -3.47 2.39; Mo 5.27 2.27 -3.58; Mo -6.56 1.11 -1.30; N 3.45 2.65 5.24; N 4.43 -0.11 5.24; Ta 0.20 1.56 6.71; N -2.39 3.77 5.27; Ta 1.17 -1.20 6.71; Mo -3.83 0.96 -5.73; Ta -1.75 -0.64 6.73; N -4.33 1.55 5.25; Mo -5.66 2.29 -3.54; Mo -6.56 -2.51 0.95; Ta 5.08 3.17 3.79; N 6.40 2.02 2.37; Mo 0.75 -4.18 -5.74; Mo 6.18 -0.29 -3.57; Ta 6.06 0.41 3.79; Ta -5.63 2.62 3.79; Mo 6.20 3.66 -1.34; Mo 4.37 1.01 -5.80; Mo -2.00 -4.20 -5.70; Ta 3.12 0.99 6.68; Ta -2.72 2.12 6.71; Mo 3.46 -4.13 -5.79; Ta -6.61 -2.35 3.79; Ta 2.15 3.76 6.69; Mo -6.56 -2.86 -3.57; Mo 5.27 -1.56 -5.80; Ta 4.10 -1.77 6.67; Ta -0.78 4.32 6.73; Mo 0.71 -0.29 -8.00; N 5.41 -2.88 5.23; Ta -4.67 -0.10 6.69; Ta -3.69 -2.85 6.70; Mo -2.00 -0.39 -7.92; N -6.28 -0.67 5.23; N -5.31 -3.42 5.24; Mo -5.66 -1.58 -5.76; Mo -0.18 2.26 -7.92; N 1.50 0.45 8.13; N -0.46 -1.74 8.17; N -1.43 1.02 8.18; Mo -1.09 -2.92 -7.90; N 6.38 2.08 5.23; Mo -4.75 -4.17 -5.75; Mo 1.64 -2.83 -8.03; Mo -2.92 2.16 -7.93; Mo 2.57 2.32 -8.03; N 0.52 3.21 8.14; Mo 3.48 -0.26 -8.05; N 2.48 -2.31 8.11; Mo -6.56 0.99 -5.78; N -3.38 -1.17 8.15; Ta 5.08 3.19 6.67; Ta 6.05 0.43 6.67; Ta -5.64 2.65 6.68; N 3.46 2.64 8.10; N 4.43 -0.12 8.10; Mo -4.71 -0.40 -7.99; Mo -3.83 -3.00 -7.91; N -2.41 3.79 8.16; N -4.35 1.57 8.13; Mo 6.18 -4.15 -5.80; Mo 4.40 -2.83 -8.05; Ta -6.62 -2.32 6.67; Ta 1.21 -1.20 9.60; Ta 0.21 1.56 9.62; Ta -1.77 -0.61 9.66; Mo 5.30 2.30 -8.06; Mo -5.61 2.19 -8.03; Ta 3.16 0.98 9.56; N 5.41 -2.88 8.09; Mo 6.22 -0.30 -8.05; Mo -0.97 1.00 -10.13; Ta -2.76 2.16 9.62; N -6.30 -0.66 8.10; Mo -0.23 -1.58 -10.19; Mo 1.69 1.12 -10.15; Ta 2.19 3.74 9.57; N 6.37 2.09 8.09; Ta 4.12 -1.79 9.54; Mo 2.54 -1.44 -10.18; Ta -0.77 4.32 9.64; N -5.33 4.32 8.11; Mo -2.89 -1.94 -10.07; Ta -3.75 -2.80 9.58; Ta -4.72 -0.06 9.56; Mo -6.53 -2.91 -8.03; Mo -3.61 0.61 -10.21; Mo 0.76 -4.09 -10.14; N 1.59 0.46 10.86; N -0.37 -1.75 10.92; Mo -1.91 -4.32 -10.12; N -1.49 1.09 11.04; Ta 5.08 3.17 9.53; Mo 4.45 1.18 -10.30; Ta 6.03 0.42 9.54; N 0.63 3.20 10.85; N 2.55 -2.32 10.84; Ta -5.68 2.67 9.55; Mo 3.49 -3.93 -10.28; N -3.50 -1.09 10.97; N 3.51 2.63 10.85; Mo 5.39 -1.48 -10.30; Mo -5.49 -1.79 -10.28; N 4.46 -0.18 10.92; N -2.53 3.89 10.98; N -4.45 1.63 10.96; Ta 7.00 -2.31 9.55; Mo -4.54 -4.46 -10.26; Mo -6.36 0.87 -10.29; N 5.41 -2.93 10.94; N -6.35 -0.67 10.95; Mo 6.34 -4.18 -10.30; N 6.35 2.06 10.95; N -5.39 4.33 10.97"}, "run_times": ["relaxations with the learned potential PET-MAD, which propose the guest's sites, 3 runs (128 to 187 atoms): 62 to 713 s each on 16 vCPUs (AMD EPYC).", "r²SCAN relaxation, 12 runs (128 to 188 atoms): 151 to 905 s each on 8 vCPUs (AMD EPYC, Intel Xeon).", "r²SCAN single point, with a search for lower electronic states, in the DFT code, 16 runs (128 to 188 atoms): 35 to 203 s each on one H200.", "PBEsol stresses of the perfect crystal, for its lattice, in the DFT code (1 atoms): 5 s on 16 vCPUs (AMD EPYC).", "PBEsol single point, with a search for lower electronic states, in the DFT code, 2 runs (128 to 129 atoms): 269 to 284 s each on 16 vCPUs (AMD EPYC).", "RPBE stresses of the perfect crystal, for its lattice, in the DFT code (1 atoms): 4 s on 16 vCPUs (AMD EPYC).", "RPBE single point, with a search for lower electronic states, in the DFT code, 2 runs (128 to 129 atoms): 164 to 181 s each on 16 vCPUs (AMD EPYC).", "PBEsol single point, with a search for lower electronic states, in the DFT code, 7 runs (187 to 188 atoms): 27 to 45 s each on one H200.", "RPBE single point, with a search for lower electronic states, in the DFT code, 7 runs (187 to 188 atoms): 27 to 52 s each on one H200.", "r²SCAN relaxation, 18 runs (187 to 188 atoms): 18 to 29 s each on one H200.", "r²SCAN relaxation, 6 runs (187 to 188 atoms): 627 to 1,067 s each on 16 vCPUs (AMD EPYC, Intel Xeon)."]}